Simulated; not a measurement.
{"material": "BaTaSe3", "space_group": "P6_3/mmc (194)", "method": "Plane-wave PAW DFT in our DFT code, on a perfect, fully ordered crystal, which may really be disordered, or stable only at another pressure or temperature. The main method, r²SCAN, relaxed it at 0 K within its space group, and searched its primitive cell for a lower electronic or magnetic state. Its Fermi surface is in r²SCAN, PBEsol, LAK (the meta-GGA of Lebeda, Aschebrock and Kümmel), HSE06 and r²SCAN with spin–orbit coupling, all from that structure and any moments, with no further search. Spin–orbit coupling is left out unless it's named. The interpolated bands were cut into sheets at a row of energies, for a thermal mean at 295 K, and Chambers's formula was summed over the electrons' semiclassical orbits on them, without magnetic breakdown. Except in any section on phonons, the scattering isn't calculated. Every state is assumed to have either the same mean free path λ or the same relaxation time, whose size then cancels from the weak-field Hall coefficient. In r²SCAN with spin–orbit coupling the sheets are the program's coarser ones, since the run with the usual ones failed. The Hall tensors for assumed scattering in r²SCAN with spin–orbit coupling, at 295 K, and any bands' parts of them, come instead from further runs, in which our own code summed the weak-field limit of Chambers's formula over the sheets' triangles, with no orbits. Those sheets were cut at the usual accuracy, though in r²SCAN with spin–orbit coupling without the program's optional refinement.", "definitions": "The Hall tensor R is that of E = (R B) × J, and is negative for electrons. Its mean is a third of its trace. The Hall density is 1/|eR|, from that mean, and counts the carriers only for a single round pocket. ρλ is the resistivity times an equal path, and its mean is that of the mean conductivity. The Hall mobility is the size of the mean R over the mean resistivity, so in an anisotropic metal it mixes directions. It's left out where the anisotropy is extreme, or puts it above the mobility for every choice of axes. The ballistic conductance is per area of the named plane. x lies along a, y in the plane of a and b, and z at right angles to both.", "tests": "Our tests, as shares of a Hall tensor's largest component (or of 0.5e-10 m³/C, if that is more), for assumed scattering: in the main method, finer meshes and sheets moved about 4,000 metals' tensors at 0 K by a median 0.3%, about one in 100 by over 10%, and the worst by 56%. Our own sum over the triangles stands in for the orbits where the usual sheets failed, where ρλ differs over tenfold between directions, or where the tensors at 0 and 295 K lie very far apart. In PBEsol, VASP with BoltzTraP2 repeated 131 cells of up to 8 atoms within a median 2.5% for equal paths and 5% for equal times, though a tenth were over about 20% off, and the worst 73%. The finer settings moved the mean transverse magnetoresistance at 100 T nm by a median 0.3% of itself and up to 20%, where it's over 0.001%. HSE06's k-mesh is twice as coarse as the others', and neither it nor the phonons' meshes were tested.", "lab_check": "Our Hall coefficients missed their lab check, which was fixed beforehand for equal paths. In 15 nonmagnetic compounds at room temperature, two of them silicides and none an aluminide, the main method's differed from the measured ones by a median 59%, with one sign wrong, and 5 of 14 elements' signs were wrong too. For equal times the compounds' differed by 57%, with no sign wrong. With the phonons' own scattering they differed by 39%, with no sign wrong, in the 14 that gave a value. Most of the measurements are of films or were read off figures, and three doubtful ones were left out. Other studies of three of our worst misses, which we looked for only afterwards, differ from those used by up to tenfold and lie nearer to ours, so these figures may overstate our errors up to twofold.", "series": ["Crystals in P6_3/mmc with 2 Ba, 6 Se and 2 X in the primitive cell: Hall coefficients"], "doubts": ["Dispersion may matter to its structure, and was left out, so any weakly bound layers or chains may lie too far apart.", "Some of these results are doubtful; see the notes after them."], "with_the_phonons'_scattering": "Its phonons weren't calculated, so its stability is unchecked too.", "Hall_coefficient_at_295_K_for_assumed_scattering_1e-10_m3_C": {"r²SCAN": {"equal_mean_free_paths": {"field along a": -8.82, "field along c": -61.0, "mean": -26.2}, "equal_relaxation_times": {"field along a": -3.58, "field along c": -53.8, "mean": -20.3}}, "PBEsol": {"equal_mean_free_paths": {"field along a": -7.74, "field along c": -32.5, "mean": -16.0}, "equal_relaxation_times": {"field along a": -1.48, "field along c": -35.4, "mean": -12.8}}, "LAK": {"equal_mean_free_paths": {"field along a": -9.45, "field along c": -75.3, "mean": -31.4}, "equal_relaxation_times": {"field along a": -4.29, "field along c": -61.6, "mean": -23.4}}, "HSE06": {"equal_mean_free_paths": {"field along a": -10.2, "field along c": -104.0, "mean": -41.4}, "equal_relaxation_times": {"field along a": -5.39, "field along c": -76.2, "mean": -29.0}}, "r²SCAN with spin–orbit coupling": {"equal_mean_free_paths": {"field along a": -8.65, "field along c": -61.0, "mean": -26.1}, "equal_relaxation_times": {"field along a": -4.25, "field along c": -38.1, "mean": -15.5}}}, "its_mean_for_equal_paths": {"sign": "All 5 methods with a value have it negative, though they share that assumption.", "range_across_methods_1e-10_m3_C": 25.4, "as_percent_of_their_mean_size": 90.0}, "from_that_mean": {"r²SCAN": {"sign": "as of electrons", "Hall_density_1e22_per_cm3": 0.238, "Hall_density_per_atom": 0.0635, "Hall_mobility_for_each_nm_of_path_cm2_V_s": 5.28}, "PBEsol": {"sign": "as of electrons", "Hall_density_1e22_per_cm3": 0.39, "Hall_density_per_atom": 0.104, "Hall_mobility_for_each_nm_of_path_cm2_V_s": 3.74}, "LAK": {"sign": "as of electrons", "Hall_density_1e22_per_cm3": 0.199, "Hall_density_per_atom": 0.053, "Hall_mobility_for_each_nm_of_path_cm2_V_s": 6.03}, "HSE06": {"sign": "as of electrons", "Hall_density_1e22_per_cm3": 0.151, "Hall_density_per_atom": 0.0402, "Hall_mobility_for_each_nm_of_path_cm2_V_s": 7.29}, "r²SCAN with spin–orbit coupling": {"sign": "as of electrons", "Hall_density_1e22_per_cm3": 0.239, "Hall_density_per_atom": 0.0639, "Hall_mobility_for_each_nm_of_path_cm2_V_s": 4.98}}, "by_band_in_r²SCAN_for_equal_paths": {"about": "The bands near the Fermi level, upwards in energy, but for those with next to no part. Two that a screw axis sticks together on a face of the zone count as one.", "bands": [{"percent_of_the_conductivity": 88.8, "part_of_the_mean_Hall_coefficient_1e-10_m3_C": -12.8}, {"percent_of_the_conductivity": 11.2, "part_of_the_mean_Hall_coefficient_1e-10_m3_C": -13.4}]}, "magnetoresistance": {"about": "The rise of the resistivity in a field, in % and to no finer than 0.001, for equal paths. It depends only on the field times the path. A mean is over fields and currents along x, y and z. These values have no lab check.", "transverse_mean": {"r²SCAN": {"100 T nm": 0.53, "1000 T nm": 26.0}, "PBEsol": {"100 T nm": 0.61, "1000 T nm": 28.0}, "LAK": {"100 T nm": 0.48, "1000 T nm": 25.0}, "HSE06": {"100 T nm": 0.55, "1000 T nm": 29.0}, "r²SCAN with spin–orbit coupling": {"100 T nm": 1.4, "1000 T nm": 36.0}}, "longitudinal_mean": {"r²SCAN": {"100 T nm": 0.096, "1000 T nm": 4.5}, "PBEsol": {"100 T nm": 0.14, "1000 T nm": 6.1}, "LAK": {"100 T nm": 0.082, "1000 T nm": 3.9}, "HSE06": {"100 T nm": 0.085, "1000 T nm": 4.1}, "r²SCAN with spin–orbit coupling": {"100 T nm": 0.17, "1000 T nm": 4.4}}, "in_r²SCAN_at_100_T_nm": {"field along x": {"current along x": 0.14, "current along y": 0.66, "current along z": 0.023}, "field along y": {"current along x": 0.66, "current along y": 0.14, "current along z": 0.023}, "field along z": {"current along x": 0.89, "current along y": 0.89, "current along z": 0.007}}}, "Fermi_surface": {"r²SCAN": {"rho_lambda_1e-16_ohm_m2": {"along a": 82.0, "along c": 27.8, "mean": 49.7}, "mean_speed_1e5_m_s": 5.17, "ballistic_conductance_1e15_S_m2": {"(0001)": 0.209, "(10-10)": 0.104, "(11-20)": 0.107, "(10-11)": 0.179}}, "PBEsol": {"rho_lambda_1e-16_ohm_m2": {"along a": 58.0, "along c": 28.0, "mean": 42.7}, "mean_speed_1e5_m_s": 4.47, "ballistic_conductance_1e15_S_m2": {"(0001)": 0.221, "(10-10)": 0.139, "(11-20)": 0.143, "(10-11)": 0.197}}, "LAK": {"rho_lambda_1e-16_ohm_m2": {"along a": 93.5, "along c": 27.6, "mean": 52.1}, "mean_speed_1e5_m_s": 5.55, "ballistic_conductance_1e15_S_m2": {"(0001)": 0.207, "(10-10)": 0.0937, "(11-20)": 0.0966, "(10-11)": 0.174}}, "HSE06": {"rho_lambda_1e-16_ohm_m2": {"along a": 114.0, "along c": 28.3, "mean": 56.7}, "mean_speed_1e5_m_s": 6.7, "ballistic_conductance_1e15_S_m2": {"(0001)": 0.198, "(10-10)": 0.0802, "(11-20)": 0.0828, "(10-11)": 0.163}}, "r²SCAN with spin–orbit coupling": {"rho_lambda_1e-16_ohm_m2": {"along a": 86.8, "along c": 29.2, "mean": 52.3}, "mean_speed_1e5_m_s": 4.57, "ballistic_conductance_1e15_S_m2": {"(0001)": 0.201, "(10-10)": 0.0993, "(11-20)": 0.102, "(10-11)": 0.17}}}, "at_0_K": {"Hall_coefficient_1e-10_m3_C": {"r²SCAN": {"equal_mean_free_paths": {"field along a": -8.86, "field along c": -61.4, "mean": -26.4}, "equal_relaxation_times": {"field along a": -3.61, "field along c": -54.9, "mean": -20.7}}, "PBEsol": {"equal_mean_free_paths": {"field along a": -7.75, "field along c": -33.0, "mean": -16.2}, "equal_relaxation_times": {"field along a": -1.46, "field along c": -35.9, "mean": -12.9}}, "LAK": {"equal_mean_free_paths": {"field along a": -9.49, "field along c": -75.7, "mean": -31.6}, "equal_relaxation_times": {"field along a": -4.33, "field along c": -63.0, "mean": -23.9}}, "HSE06": {"equal_mean_free_paths": {"field along a": -10.3, "field along c": -104.0, "mean": -41.6}, "equal_relaxation_times": {"field along a": -5.43, "field along c": -77.8, "mean": -29.6}}, "r²SCAN with spin–orbit coupling": {"equal_mean_free_paths": {"field along a": -8.64, "field along c": -62.3, "mean": -26.5}, "equal_relaxation_times": {"field along a": -4.19, "field along c": -38.3, "mean": -15.6}}}, "largest_change_of_a_component_with_finer_meshes_and_sheets_in_r²SCAN": {"equal_mean_free_paths": {"1e-10_m3_C": 0.1, "percent_of_the_largest_component": 0.2}, "equal_relaxation_times": {"1e-10_m3_C": 0.17, "percent_of_the_largest_component": 0.3}}}, "copper_calculated_likewise": {"Hall_coefficient_at_295_K_1e-10_m3_C": {"with_the_phonons'_scattering": {"r²SCAN": -0.399, "PBEsol": -0.389, "RPBE": -0.477}, "equal_mean_free_paths": {"r²SCAN": -0.357, "PBEsol": -0.358, "LAK": -0.35, "HSE06": -0.375}, "equal_relaxation_times": {"r²SCAN": -0.452, "PBEsol": -0.453, "LAK": -0.444, "HSE06": -0.472}}, "transverse_magnetoresistance_at_100_T_nm_percent": {"r²SCAN": 0.027, "PBEsol": 0.027, "LAK": 0.027, "HSE06": 0.028}}, "structure_in_r²SCAN": {"conventional_cell": {"lengths_A": [7.239, 7.239, 5.8812], "angles_deg": [90.0, 90.0, 120.0]}, "primitive_vectors_A": [[7.239, 0.0, 0.0], [-3.6195, 6.2691, 0.0], [0.0, 0.0, 5.8812]], "fractional_sites": [["Ba", 0.3333, 0.6667, 0.25], ["Ba", 0.6667, 0.3333, 0.75], ["Ta", 0.0, 0.0, 0.0], ["Ta", 0.0, 0.0, 0.5], ["Se", 0.8278, 0.6557, 0.25], ["Se", 0.3443, 0.1722, 0.25], ["Se", 0.8278, 0.1722, 0.25], ["Se", 0.1722, 0.3443, 0.75], ["Se", 0.6557, 0.8278, 0.75], ["Se", 0.1722, 0.8278, 0.75]]}, "notes_on_the_results": {"doubts": ["In r²SCAN its ρλ differs 3-fold between directions, so a polycrystal's Hall coefficient can lie far from this mean."]}, "run_times": ["r²SCAN relaxation of the crystal, with a search for lower electronic states, in our DFT code (10 atoms): 62 s on 32 vCPUs (AMD EPYC).", "r²SCAN Fermi sheets at 295 K, with their orbits in a magnetic field, in our DFT code (10 atoms): 43 s on 16 vCPUs (AMD EPYC).", "r²SCAN Fermi sheets at 0 K, with their orbits in a magnetic field, in our DFT code, 2 runs (10 atoms): 20 to 30 s each on 16 vCPUs (AMD EPYC).", "PBEsol Fermi sheets at 295 K, with their orbits in a magnetic field, in our DFT code (10 atoms): 84 s on 16 vCPUs (Intel Xeon).", "PBEsol Fermi sheets at 0 K, with their orbits in a magnetic field, in our DFT code (10 atoms): 13 s on 16 vCPUs (AMD EPYC).", "LAK Fermi sheets at 295 K, with their orbits in a magnetic field, in our DFT code (10 atoms): 51 s on 16 vCPUs (Intel Xeon).", "LAK Fermi sheets at 0 K, with their orbits in a magnetic field, in our DFT code (10 atoms): 29 s on 16 vCPUs (Intel Xeon).", "HSE06 Fermi sheets at 295 K, with their orbits in a magnetic field, in our DFT code (10 atoms): 63 s on 16 vCPUs (Intel Xeon).", "HSE06 Fermi sheets at 0 K, with their orbits in a magnetic field, in our DFT code (10 atoms): 156 s on 16 vCPUs (Intel Xeon).", "r²SCAN with spin–orbit coupling Fermi sheets at 295 K, with their orbits in a magnetic field, in our DFT code, in which at least one calculation stopped for want of memory: 295 s on 16 vCPUs (Intel Xeon).", "r²SCAN with spin–orbit coupling Fermi sheets at 295 K, with their orbits in a magnetic field, in our DFT code (10 atoms): 149 s on 16 vCPUs (Intel Xeon).", "r²SCAN with spin–orbit coupling Fermi sheets at 0 K, with their orbits in a magnetic field, in our DFT code (10 atoms): 63 s on 16 vCPUs (AMD EPYC).", "r²SCAN with spin–orbit coupling Fermi sheets at 295 K, for the sum over their triangles, in our DFT code (10 atoms): 125 s on 16 vCPUs (Intel Xeon)."]}